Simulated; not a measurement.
{"formula": "Ce2RhIr", "space_group": "P2_1/m", "property": "plasma frequency and Fermi velocity", "method": {"name": "r²SCAN", "program": "The DFT code and BoltzTraP2 26.3.1", "known_error": "In our tests on 28 metals, its plasma frequencies missed the measured ones by 13% in the median and were mostly too high, most of all in the magnets Fe and FeSn, at 1.7 and 2.6 times the measured."}, "notes": ["BoltzTraP2 interpolated the bands from 6664 irreducible k-points. The sums over the Fermi surface are at 300 K, without spin–orbit coupling. The plasma frequency is Drude's, unscreened. All electrons are taken to have one mean free path λ, which isn't calculated. Correlations that make electrons heavier are left out.", "Where Ce's 4f states lie at the Fermi level, their correlation can make the real velocity and plasma frequency far lower.", "The remaining notes are on the crystal's structure and ground state.", "r²SCAN leaves the 4f electron of trivalent Ce at the Fermi level, which can make an insulator a metal. A partly filled 4f shell has several states in r²SCAN, and a calculation can end in one that is up to 0.1 eV per atom above the lowest."], "values": {"plasma_frequency_eV": 3.47, "rms_fermi_velocity_1e5_m_per_s": 2.91, "resistivity_times_mean_free_path_1e-16_ohm_m2": 12.8, "lowest_plasma_frequency_eV": 3.26, "highest_plasma_frequency_eV": 3.61, "resistivity_times_mean_free_path_along_best_axis_1e-16_ohm_m2": 12.1, "resistivity_times_mean_free_path_along_worst_axis_1e-16_ohm_m2": 14.0}, "structure": {"cell": {"a": 6.014, "b": 3.99, "c": 7.637, "beta": 108.68}, "sites": [["Ce", "2e", 0.2252, 0.25, 0.4319], ["Ce", "2e", 0.2288, 0.25, 0.9323], ["Rh", "2e", 0.6959, 0.25, 0.7987], ["Ir", "2e", 0.6913, 0.25, 0.2975]], "relaxed_in": "r²SCAN", "starting_structure": "a calculated one from the Alexandria database"}, "ground_state": {"method": "r²SCAN", "program": "dft", "energy_above_hull_meV_per_atom": 0, "magnetic_order": "none"}, "notes_on_the_results": {"notes": ["The plasma frequency is 3.61 eV along b, 3.53 at 13° from c and 3.26 at 13° from the normal to the bc plane, with a root mean square of 3.47. On their own k-mesh, these sums have 1.18 states per eV and atom at the Fermi level.", "The resistivity times λ is 12.1 × 10⁻¹⁶ Ω m² along b, 12.3 at 8° from [10−1] and 14.0 at 22° from [101], with a harmonic mean of 12.8."]}, "run_times": {"this_property": ["r²SCAN single point with band energies, 17 runs (8 atoms, 270 k-points): from 14 s (bands at 320 k-points) to 57 s (bands at 952 k-points) on 16 vCPUs, summing to 9.0 min.", "BoltzTraP2, band interpolation and Boltzmann transport, 4 runs (8 atoms, 14 bands): from 7 s (118 irreducible k-points) to 40 s (2,328 irreducible k-points) on 4 vCPUs (AMD EPYC), summing to 65 s.", "BoltzTraP2, band interpolation and Boltzmann transport (8 atoms, 14 bands, 6,664 irreducible k-points): 2.3 min on 32 vCPUs (AMD EPYC).", "Together these used 3.7 vCPU-hours."]}}